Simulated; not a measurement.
{"formula": "BaTaF7", "space_group": "P2_1/c", "property": "relaxed structure and formation energy", "method": {"name": "r²SCAN", "program": "dft", "known_error": "On oxides and halides in our tests, it missed measured formation enthalpies by 0.07 eV per atom and volumes by 1% on average. Its competing phases and elements may have used any of our builds. Put on one zero, their energies agreed within 0.13 meV per atom in nine of ten, but about one magnetic run in fifty ended in another state."}, "notes": ["The values with spin–orbit coupling rest on a further run, with no atom moved. All the others leave it out.", "The hull is built from a list of measured and predicted phases of these elements, in the same method. Most of those were relaxed by a learned potential and then loosely by DFT, which in a few left the potential's cell as it was.", "In our tests the cohesive energies of 22 transition metals missed by 0.4 eV per atom on average, and a compound carries its elements' errors in proportion.", "A label such as F1 counts that element's sites, in the structure's order.", "The formation energy is relative to bcc Ba, bcc Ta and F₂ molecules.", "The gap of a halide in r²SCAN is typically 25 to 35% too narrow, by our tests.", "With spin–orbit coupling a gap in r²SCAN is usually too narrow, so it needn't be nearer the real one than the gap without."], "caution": "Some of these results are doubtful; see the notes after them.", "values": {"formation_energy_eV_per_atom": -3.788, "energy_above_hull_meV_per_atom": 63, "cohesive_energy_eV_per_atom": 5.58, "band_gap_eV": 5.35, "gap_is_direct": true, "least_direct_gap_eV": 5.35, "density_g_per_cm3": 4.96, "volume_Å3_per_atom": 16.79, "magnetic_order": "none", "formation_energy_with_spin_orbit_eV_per_atom": -3.786, "band_gap_with_spin_orbit_eV": 5.23, "least_direct_gap_with_spin_orbit_eV": 5.23, "dimensions_of_bonding": 3, "is_polar": false, "nearest_neighbours_Å": {"Ta–F": 1.89, "Ba–F": 2.58}, "neighbours": {"Ba": "9 F at 2.58 to 3.19 Å", "Ta": "6 F (1 at 1.89 and 5 at 1.91 Å) [TaF₆ octahedron, angles 84 to 95°]", "F1, F2, F3, F6 and F7": "1 Ta at 1.91 Å and 1 Ba at 2.75 to 2.85 Å", "F4": "3 Ba at 2.58 Å", "F5": "1 Ta at 1.89 Å and 1 Ba at 3.19 Å"}, "lowest_mixture_of_other_formulas": [{"formula": "TaF5", "space_group": "C2/m", "share_of_atoms": 0.667, "formation_energy_eV_per_atom": -3.468, "structure_is_from": "the Materials Project"}, {"formula": "BaF2", "space_group": "Fm-3m", "share_of_atoms": 0.333, "formation_energy_eV_per_atom": -4.183, "structure_is_from": "the Materials Project"}], "energy_above_that_mixture_meV_per_atom": -81}, "structure": {"cell": {"a": 4.891, "b": 9.844, "c": 12.999, "beta": 104.97}, "sites": [["Ba", "4e", 0.2462, 0.172, 0.4924], ["Ta", "4e", 0.354, 0.5106, 0.6815], ["F", "4e", 0.08, 0.6521, 0.667], ["F", "4e", 0.0847, 0.0938, 0.079], ["F", "4e", 0.2225, 0.0733, 0.2923], ["F", "4e", 0.2517, 0.5899, 0.0047], ["F", "4e", 0.3963, 0.6342, 0.325], ["F", "4e", 0.3725, 0.1002, 0.7076], ["F", "4e", 0.4921, 0.6076, 0.5781]], "relaxed_in": "r²SCAN", "before_relaxation": {"source": "a calculated one from the Alexandria database", "space_group": "P2_1/c", "cell": {"a": 4.985, "b": 10.249, "c": 12.777, "beta": 101.09}, "sites": [["Ba", "4e", 0.2405, 0.1667, 0.4919], ["Ta", "4e", 0.3465, 0.5255, 0.6816], ["F", "4e", 0.0496, 0.6503, 0.6641], ["F", "4e", 0.1319, 0.0934, 0.0821], ["F", "4e", 0.2112, 0.0603, 0.2955], ["F", "4e", 0.2555, 0.5876, 0.0091], ["F", "4e", 0.3598, 0.5944, 0.3106], ["F", "4e", 0.4317, 0.1322, 0.7097], ["F", "4e", 0.4727, 0.6221, 0.5709]]}}, "notes_on_the_results": {"notes": ["DFT reaches this structure both by itself and after a learned potential has taken the relaxation's first steps. No distortion of lower symmetry was looked for, except any that an order of spins or orbitals brings, so the crystal may be unstable against one.", "The crystal's relaxation moved far from the starting structure.", "Through its 9 F, Ba shares edges with 2 Ba and 1 Ta, and corners with 2 Ba and 4 Ta. Through its 6 F, Ta shares an edge with 1 Ba, and corners with 4 Ba.", "The crystal lies 63 meV per atom above another structure of this formula, one from the Materials Project in space group Pa-3. That structure has a formation energy of −3.851 eV per atom and 13.5 Å³ per atom, and is listed with 72 atoms in its primitive cell. On its own mesh of k-points, that structure's gap is 6.5 eV in r²SCAN. The Materials Project or the COD lists a sample in that space group.", "No moments survive from a start with parallel spins.", "The band gap is direct, at Γ.", "Its band edges weren't searched for again with spin–orbit coupling, so its gap with that may be too wide."]}, "run_times": {"relaxation_and_ground_state": ["The learned potential PET-MAD, first guess at the structure, which DFT may not use (36 atoms): 25 s on 4 vCPUs (AMD EPYC).", "r²SCAN single point, 3 runs (36 atoms): from 10 s (20 k-points, spin-polarised) to 28 s (72 k-points) on 16 vCPUs, summing to 52 s.", "r²SCAN single point (36 atoms, 12 k-points): 20 s on 4 vCPUs (Intel Xeon).", "r²SCAN relaxation, 2 runs (36 atoms): 15 s (12 k-points, 9 steps) and 18 s (16 k-points, 6 steps) on 16 vCPUs (AMD EPYC).", "r²SCAN single point with band energies, 2 runs (36 atoms, 20 k-points): 10 s (bands at 10 k-points) and 25 s (bands at 66 k-points) on 16 vCPUs (AMD EPYC).", "r²SCAN+SOC single point with band energies (36 atoms, 12 k-points, bands at 11 k-points): 20 s on 16 vCPUs (AMD EPYC).", "Together these used 40 vCPU-minutes."]}}